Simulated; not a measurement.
{"formula": "LiZn(SO4)F", "space_group": "Pnma", "property": "electronic permittivity and Born charges", "method": {"name": "HSE06 perturbation theory, with the ions held, on the structure from r²SCAN", "program": "dft", "known_error": "In our tests of HSE06 on 19 crystals without moments, the electronic permittivity was typically 2% from the measured one, and at worst 35% too low."}, "notes": ["The indices and the reflectance, at normal incidence, hold well below the gap and above the vibrations, and the polarisability is by Clausius and Mossotti's relation. A single permittivity is a mean over directions, and the single index and the reflectance follow from the mean electronic permittivity. The principal indices are listed lowest first, and the birefringence is their spread.", "Tensors have x along a and y in the plane of a and b, and a Born tensor is that of the atom at its site's listed position, with a row for each direction of the field. An element's sites are numbered in the structure's order.", "The structure's stability wasn't tested in HSE06.", "The remaining notes are on the crystal's structure and ground state.", "The gap in r²SCAN is typically 20 to 30% too narrow, by our tests."], "structure": {"cell": {"a": 7.374, "b": 6.298, "c": 7.459}, "sites": [["Li", "4a", 0, 0, 0], ["Zn", "4c", 0.1378, 0.25, 0.2926], ["S", "4c", 0.3663, 0.25, 0.8556], ["O", "4c", 0.0326, 0.25, 0.5367], ["O", "4c", 0.2029, 0.25, 0.9696], ["O", "8d", 0.1348, 0.5618, 0.2355], ["F", "4c", 0.3984, 0.25, 0.3612]], "relaxed_in": "r²SCAN", "starting_structure": "a calculated one from the Materials Project"}, "values": {"electronic_permittivity": 2.51, "refractive_index": 1.59, "principal_refractive_indices": [1.571, 1.579, 1.606], "birefringence": 0.036, "reflectance_below_the_gap": 0.051, "electronic_polarisability_Å3_per_formula_unit": 6.93, "electronic_permittivity_tensor": [[2.47, 0, 0], [0, 2.58, 0], [0, 0, 2.49]], "born_charges_e": [{"site": "Li", "mean": 1.2, "tensor": [[1.17, 0.13, -0.01], [-0.01, 1.14, -0.11], [0.09, -0.05, 1.28]]}, {"site": "Zn", "mean": 2.42, "tensor": [[2.35, 0, -0.23], [0, 2.64, 0], [-0.09, 0, 2.28]]}, {"site": "S", "mean": 3.68, "tensor": [[3.7, 0, -0.04], [0, 3.81, 0], [0, 0, 3.53]]}, {"site": "O1", "mean": -1.46, "tensor": [[-1.8, 0, 0.77], [0, -0.94, 0], [0.75, 0, -1.62]]}, {"site": "O2", "mean": -1.5, "tensor": [[-1.87, 0, 0.67], [0, -1.03, 0], [0.65, 0, -1.6]]}, {"site": "O3", "mean": -1.57, "tensor": [[-0.97, -0.02, -0.04], [-0.02, -2.31, -0.66], [-0.08, -0.62, -1.43]]}, {"site": "F", "mean": -1.21, "tensor": [[-1.6, 0, 0], [0, -1.0, 0], [0.15, 0, -1.02]]}]}, "ground_state": {"method": "r²SCAN", "program": "dft", "energy_above_hull_meV_per_atom": 0, "magnetic_order": "none"}, "run_times": {"this_property": ["HSE06 single point (32 atoms, 8 k-points): 12 s on 16 vCPUs (AMD EPYC).", "HSE06 DFPT permittivity and Born charges with their ground state (32 atoms, 8 k-points, further k-points of its own for the field's response): 53 s on 16 vCPUs (AMD EPYC).", "Together these used 17 vCPU-minutes."]}}